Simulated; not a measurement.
{"material": "amorphous Si₃N₄ on AlGaAs₂", "family": "amorphous insulators on silicon, germanium and other cubic channels", "design": {"channel": "AlGaAs2", "host": "Si", "guest": null, "share": 0.1, "nitrogen": 1}, "what": "one periodic stack of amorphous Si₃N₄ and AlGaAs₂(001), with two interfaces", "formula": "Al24Ga24As40N108Si75", "method": "A stack is periodic, with two abrupt interfaces on AlGaAs₂(001), and has no native oxide, interlayer, hydrogen or fixed charge. Both of the channel's faces end in Al and Ga. The insulator has just enough extra anions to take the electrons of the faces' cut bonds. The channel is an unstrained, ordered cell of eight atoms, and not a random alloy. The insulator was melted and quenched between the faces by the learned potential PET-MAD, with every mass set to 25 u, under restraints that keep the channel whole, its back bonds free of anions, the anions apart and the film unpolarised. Then r²SCAN relaxed it for up to about eight steps at one k-point, with the channel's inner planes held, and lined up the two sides by the potentials at their atoms. The insulator's edges are medians over 4 cells of the glass alone, which PET-MAD quenched and r²SCAN relaxed. They are from PBE0 with 1/ε∞ of exact exchange, in one snapshot of PET-MAD's zero-point and 300 K vibrations. The channel's edges are HSE06's at r²SCAN's lattice, with the valence edge raised as spin–orbit coupling raises r²SCAN's. The code is our DFT code, but for the channel's lattice and spin–orbit shift and the glass's ε∞, which are VASP's.", "check_against_measurements": {"summary": "This method failed its check, against internal photoemission from one group on 12 channels and photoemission from seven groups on silicon. Between channels, a change in the insulator's conduction edge over the channel's valence edge was 0.68 eV off (root mean square), where 0.5 was allowed and predicting no change gives 0.70. A change of insulator was 0.69 eV off for electrons, against 0.64, and 0.87 for holes, against 0.92. Without silica, both were about twice as far off as predicting no change. Against internal photoemission, the conduction edges of insulators other than silica lay 0.5 eV too low on silicon, on average, and 0.5 eV too high on germanium. Barriers for holes were 0.7 eV too high on average, and Al₂O₃'s and HfO₂'s on silicon 0.9 to 2.3 eV too high. Nine of the alloy channels weren't compared, SiGe among them. The channel's gap, which the barrier for electrons subtracts, is unchecked, as are the density, the permittivity and the bonds.", "properties": {}}, "caveats": ["The potential feels no long-range field, and it sets where the ions near the interface end up, and so the interface's dipole. Melting eight pairs again in r²SCAN moved their mean barriers by up to 0.7 eV, and the standard errors leave that out.", "A stack has a gap if r²SCAN gives it over 0.3 eV at its one k-point. The others are averaged in, and the mean is unsound if they are the majority.", "By our own rule, a cell is partly crystallised if its cations' strongest Bragg peak is over half a perfect crystal's. Glassy ones have 0.15 to 0.4 of it, and some lie between.", "The hybrid's gaps of these glasses can miss those of real films by about 2 eV either way. Silica's is 9.9 eV against a measured 8.9 (Afanas'ev and Stesmans, 2000)."], "this_stack": {"electron_barrier_ev": null, "hole_barrier_ev": null, "r2scan_gap_at_one_k_point_ev": 0.089}, "mean_of_all_stacks": {"electron_barrier_ev": null, "hole_barrier_ev": null, "percent_with_a_gap": 30.0}, "partly_crystallised": false, "strongest_bragg_peak_of_the_cations": 0.128, "mean_atom_of_the_channel_faces": {"bonds_to_insulator_anions": 2.0, "bonds_to_insulator_cations": 0.562, "bonds_along_the_face": 0.0, "share_with_under_four_bonds": 0.062}, "largest_force_left_ev_angstrom": 0.203, "quench_ps": 13.8, "structure_from_learned_potential": {"lattice_angstrom": [[11.347, 0.0, 0.0], [0.0, 11.347, 0.0], [0.0, 0.0, 33.642]], "sites_fractional": [["Al", 0.0109, 0.9746, 0.4344], ["Ga", 0.3016, 0.2861, 0.4255], ["Al", 0.0072, 0.515, 0.4309], ["Ga", 0.23, 0.7236, 0.4099], ["Al", 0.5013, 0.0465, 0.4385], ["Ga", 0.7613, 0.2544, 0.4188], ["Al", 0.4945, 0.5238, 0.423], ["Ga", 0.7414, 0.7626, 0.4119], ["As", 0.1243, 0.3713, 0.3866], ["As", 0.3877, 0.1317, 0.3808], ["As", 0.1215, 0.8824, 0.3757], ["As", 0.3784, 0.6229, 0.3729], ["As", 0.6292, 0.3863, 0.3797], ["As", 0.8838, 0.1115, 0.3825], ["As", 0.6113, 0.8974, 0.3781], ["As", 0.8747, 0.6216, 0.381], ["Al", 0.0032, 0.2473, 0.3407], ["Ga", 0.255, 0.0045, 0.3388], ["Al", 0.9994, 0.7511, 0.3377], ["Ga", 0.2425, 0.4922, 0.3384], ["Al", 0.5077, 0.2545, 0.3379], ["Ga", 0.7524, 0.0014, 0.3373], ["Al", 0.504, 0.7583, 0.3364], ["Ga", 0.7538, 0.5024, 0.3367], ["As", 0.1246, 0.125, 0.2951], ["As", 0.3754, 0.375, 0.2951], ["As", 0.1246, 0.625, 0.2951], ["As", 0.3754, 0.875, 0.2951], ["As", 0.6246, 0.125, 0.2951], ["As", 0.8754, 0.375, 0.2951], ["As", 0.6246, 0.625, 0.2951], ["As", 0.8754, 0.875, 0.2951], ["Al", 0.0, 0.0, 0.253], ["Ga", 0.25, 0.25, 0.253], ["Al", 0.0, 0.5, 0.253], ["Ga", 0.25, 0.75, 0.253], ["Al", 0.5, 0.0, 0.253], ["Ga", 0.75, 0.25, 0.253], ["Al", 0.5, 0.5, 0.253], ["Ga", 0.75, 0.75, 0.253], ["As", 0.1246, 0.375, 0.2108], ["As", 0.3754, 0.125, 0.2108], ["As", 0.1246, 0.875, 0.2108], ["As", 0.3754, 0.625, 0.2108], ["As", 0.6246, 0.375, 0.2108], ["As", 0.8754, 0.125, 0.2108], ["As", 0.6246, 0.875, 0.2108], ["As", 0.8754, 0.625, 0.2108], ["Al", 0.0, 0.25, 0.1686], ["Ga", 0.25, 0.0, 0.1686], ["Al", 0.0, 0.75, 0.1686], ["Ga", 0.25, 0.5, 0.1686], ["Al", 0.5, 0.25, 0.1686], ["Ga", 0.75, 0.0, 0.1686], ["Al", 0.5, 0.75, 0.1686], ["Ga", 0.75, 0.5, 0.1686], ["As", 0.1246, 0.125, 0.1265], ["As", 0.3754, 0.375, 0.1265], ["As", 0.1246, 0.625, 0.1265], ["As", 0.3754, 0.875, 0.1265], ["As", 0.6246, 0.125, 0.1265], ["As", 0.8754, 0.375, 0.1265], ["As", 0.6246, 0.625, 0.1265], ["As", 0.8754, 0.875, 0.1265], ["Al", 0.0041, 0.9958, 0.0833], ["Ga", 0.2516, 0.2489, 0.0814], ["Al", 0.0094, 0.5048, 0.0798], ["Ga", 0.2503, 0.7418, 0.0826], ["Al", 0.5012, 0.0046, 0.08], ["Ga", 0.7463, 0.2489, 0.087], ["Al", 0.5024, 0.4979, 0.0867], ["Ga", 0.753, 0.7504, 0.0856], ["As", 0.1472, 0.3833, 0.0387], ["As", 0.3617, 0.1207, 0.0332], ["As", 0.1242, 0.8678, 0.0387], ["As", 0.3782, 0.6104, 0.0431], ["As", 0.6104, 0.3606, 0.0484], ["As", 0.8767, 0.1291, 0.0463], ["As", 0.6363, 0.873, 0.0419], ["As", 0.8839, 0.6486, 0.0412], ["Al", 0.9986, 0.264, 0.0055], ["Ga", 0.2741, 0.9523, 0.9919], ["Al", 0.9858, 0.787, 0.9867], ["Ga", 0.2816, 0.4832, 0.9853], ["Al", 0.4216, 0.2549, 0.9781], ["Ga", 0.7705, 0.0001, 0.001], ["Al", 0.4933, 0.7494, 0.0063], ["Ga", 0.7729, 0.4737, 0.0239], ["N", 0.8389, 0.3428, 0.6918], ["N", 0.8208, 0.2794, 0.4704], ["N", 0.9512, 0.5836, 0.5658], ["N", 0.9852, 0.8331, 0.4612], ["N", 0.999, 0.9795, 0.7416], ["N", 0.7652, 0.4905, 0.8408], ["N", 0.4877, 0.3106, 0.5248], ["N", 0.0499, 0.6824, 0.9513], ["Si", 0.8442, 0.8682, 0.627], ["N", 0.6471, 0.2788, 0.8118], ["N", 0.4718, 0.9037, 0.4648], ["N", 0.9945, 0.2235, 0.6475], ["N", 0.6494, 0.1762, 0.8894], ["Si", 0.8166, 0.9701, 0.9203], ["Si", 0.2227, 0.1441, 0.5895], ["N", 0.5699, 0.4366, 0.9173], ["Si", 0.1304, 0.2963, 0.6498], ["N", 0.4696, 0.3767, 0.673], ["N", 0.0426, 0.0738, 0.8277], ["N", 0.8575, 0.8043, 0.5325], ["N", 0.7076, 0.6417, 0.9079], ["N", 0.7821, 0.8832, 0.7537], ["N", 0.4208, 0.3901, 0.4435], ["Si", 0.8675, 0.314, 0.6436], ["Si", 0.6486, 0.3453, 0.9473], ["N", 0.9119, 0.4924, 0.9157], ["N", 0.4501, 0.9141, 0.6302], ["N", 0.3289, 0.6955, 0.8331], ["N", 0.1617, 0.8665, 0.7985], ["Si", 0.5981, 0.1118, 0.9337], ["N", 0.6899, 0.8277, 0.6271], ["Si", 0.5632, 0.173, 0.5232], ["Si", 0.0131, 0.9316, 0.6913], ["N", 0.113, 0.6287, 0.4348], ["Si", 0.5283, 0.4507, 0.6322], ["Si", 0.4333, 0.7772, 0.9367], ["Si", 0.3395, 0.3502, 0.6473], ["Si", 0.5936, 0.9408, 0.6424], ["Si", 0.2442, 0.9095, 0.5515], ["Si", 0.0131, 0.4673, 0.5959], ["N", 0.9202, 0.929, 0.9603], ["N", 0.9197, 0.8487, 0.8183], ["Si", 0.0441, 0.0286, 0.955], ["Si", 0.3368, 0.872, 0.4857], ["N", 0.1562, 0.568, 0.8972], ["N", 0.2533, 0.2278, 0.6301], ["N", 0.0507, 0.1603, 0.9707], ["Si", 0.7146, 0.6144, 0.7318], ["N", 0.3536, 0.8116, 0.5343], ["Si", 0.7141, 0.3126, 0.5733], ["N", 0.04, 0.4671, 0.7262], ["N", 0.8736, 0.0854, 0.8927], ["Si", 0.7922, 0.4332, 0.4927], ["Si", 0.7861, 0.3545, 0.8168], ["Si", 0.534, 0.6415, 0.6918], ["N", 0.1477, 0.8543, 0.7075], ["Si", 0.6529, 0.7699, 0.8851], ["N", 0.2919, 0.0107, 0.5878], ["N", 0.3932, 0.4323, 0.6055], ["N", 0.7693, 0.2407, 0.6149], ["N", 0.8753, 0.444, 0.6169], ["N", 0.6242, 0.2512, 0.7158], ["Si", 0.9904, 0.7482, 0.5558], ["N", 0.4866, 0.5581, 0.5321], ["N", 0.6378, 0.4259, 0.4743], ["Si", 0.7272, 0.1076, 0.5953], ["Si", 0.7703, 0.2657, 0.7275], ["Si", 0.4812, 0.996, 0.7926], ["N", 0.7098, 0.4791, 0.9693], ["N", 0.5211, 0.8442, 0.9], ["Si", 0.0978, 0.8538, 0.6153], ["N", 0.9598, 0.7838, 0.6091], ["N", 0.4462, 0.3105, 0.8585], ["N", 0.0624, 0.863, 0.8766], ["N", 0.6512, 0.7331, 0.7074], ["Si", 0.8599, 0.8754, 0.4857], ["N", 0.5176, 0.6659, 0.9578], ["N", 0.9906, 0.7328, 0.7556], ["N", 0.5871, 0.5838, 0.6473], ["N", 0.2281, 0.785, 0.6336], ["N", 0.5975, 0.7028, 0.8427], ["Si", 0.7952, 0.2167, 0.8923], ["Si", 0.6168, 0.5671, 0.9392], ["N", 0.787, 0.2991, 0.9333], ["N", 0.9074, 0.3941, 0.9987], ["N", 0.2493, 0.9961, 0.5073], ["Si", 0.4652, 0.6185, 0.8404], ["N", 0.0633, 0.4002, 0.5515], ["N", 0.5582, 0.1727, 0.4704], ["N", 0.4491, 0.3406, 0.7641], ["N", 0.94, 0.4804, 0.48], ["Si", 0.4441, 0.9658, 0.8798], ["N", 0.5915, 0.0572, 0.6098], ["Si", 0.8569, 0.773, 0.7791], ["Si", 0.1527, 0.0926, 0.4729], ["Si", 0.9048, 0.1654, 0.4849], ["N", 0.5493, 0.6535, 0.4549], ["N", 0.0613, 0.9812, 0.6443], ["N", 0.8791, 0.0254, 0.4778], ["N", 0.5059, 0.0515, 0.8389], ["Si", 0.3001, 0.8415, 0.8181], ["N", 0.0982, 0.4445, 0.6363], ["Si", 0.5825, 0.7982, 0.4738], ["N", 0.1373, 0.6302, 0.6944], ["N", 0.7011, 0.0147, 0.9498], ["N", 0.8243, 0.3608, 0.7659], ["Si", 0.0153, 0.5279, 0.5209], ["Si", 0.5072, 0.3623, 0.8082], ["Si", 0.9136, 0.1203, 0.8418], ["N", 0.4762, 0.7122, 0.597], ["N", 0.0489, 0.191, 0.4983], ["N", 0.2355, 0.7985, 0.4608], ["N", 0.4035, 0.8818, 0.7856], ["N", 0.5942, 0.7712, 0.5251], ["Si", 0.5981, 0.5628, 0.4934], ["N", 0.6347, 0.9752, 0.6901], ["Si", 0.0983, 0.2532, 0.5421], ["N", 0.6027, 0.3998, 0.5908], ["N", 0.8072, 0.0757, 0.8063], ["N", 0.1102, 0.8594, 0.5646], ["Si", 0.1927, 0.6358, 0.9451], ["Si", 0.6702, 0.5907, 0.8166], ["N", 0.0739, 0.6696, 0.5165], ["N", 0.4009, 0.8548, 0.9783], ["Si", 0.0037, 0.6197, 0.7231], ["Si", 0.4661, 0.7103, 0.5467], ["Si", 0.6706, 0.1346, 0.8012], ["Si", 0.7342, 0.8609, 0.7058], ["Si", 0.9188, 0.8051, 0.8663], ["Si", 0.0885, 0.8547, 0.7542], ["Si", 0.3288, 0.1356, 0.5158], ["N", 0.3024, 0.9224, 0.8658], ["N", 0.7422, 0.5912, 0.5039], ["N", 0.7223, 0.6402, 0.5804], ["N", 0.8647, 0.2673, 0.8497], ["Si", 0.0557, 0.9304, 0.8285], ["N", 0.2491, 0.2232, 0.5466], ["N", 0.7935, 0.4037, 0.5441], ["Si", 0.137, 0.4817, 0.686], ["Si", 0.5233, 0.3721, 0.7226], ["N", 0.2306, 0.3646, 0.6853], ["Si", 0.0985, 0.7335, 0.4708], ["Si", 0.2759, 0.6319, 0.8764], ["N", 0.7277, 0.8325, 0.4626], ["Si", 0.4498, 0.017, 0.5901], ["N", 0.3906, 0.7098, 0.6798], ["N", 0.2841, 0.7426, 0.9169], ["N", 0.7912, 0.1171, 0.7298], ["Si", 0.7361, 0.7108, 0.5338], ["Si", 0.9856, 0.0922, 0.6186], ["N", 0.3565, 0.3724, 0.9477], ["Si", 0.6404, 0.0993, 0.7194], ["N", 0.8468, 0.0197, 0.6086], ["Si", 0.4764, 0.4248, 0.56], ["Si", 0.8167, 0.5611, 0.8826], ["Si", 0.2284, 0.7444, 0.6834], ["N", 0.4592, 0.0862, 0.9113], ["Si", 0.623, 0.692, 0.6133], ["Si", 0.0137, 0.6018, 0.9086], ["N", 0.8695, 0.8756, 0.6785], ["Si", 0.8536, 0.4181, 0.9538], ["N", 0.4582, 0.0794, 0.5418], ["N", 0.1728, 0.9566, 0.9439], ["N", 0.8538, 0.5778, 0.7151], ["N", 0.0718, 0.1439, 0.5798], ["Si", 0.3831, 0.7779, 0.6318], ["Si", 0.5214, 0.3268, 0.4738], ["Si", 0.8117, 0.5205, 0.5775], ["N", 0.3961, 0.5447, 0.8804], ["N", 0.9276, 0.6597, 0.8719], ["N", 0.2836, 0.1724, 0.4678], ["N", 0.5741, 0.2272, 0.9654], ["N", 0.5825, 0.0663, 0.7662], ["Si", 0.8953, 0.4359, 0.7261], ["N", 0.5881, 0.5248, 0.7242], ["N", 0.691, 0.1767, 0.5497], ["Si", 0.5099, 0.1781, 0.8702], ["N", 0.5392, 0.5127, 0.8136], ["Si", 0.8579, 0.0145, 0.7597], ["Si", 0.4299, 0.4102, 0.9014], ["N", 0.7846, 0.8556, 0.8882], ["N", 0.7527, 0.6568, 0.7806], ["Si", 0.1959, 0.8797, 0.9013]]}, "structure_after_r2scan": {"lattice_angstrom": [[11.347, 0.0, 0.0], [0.0, 11.347, 0.0], [0.0, 0.0, 33.642]], "sites_fractional": [["Al", 0.0059, 0.9812, 0.4343], ["Ga", 0.3045, 0.2921, 0.4257], ["Al", 0.0035, 0.5174, 0.4323], ["Ga", 0.2265, 0.7277, 0.41], ["Al", 0.4561, 0.0769, 0.4479], ["Ga", 0.745, 0.2499, 0.4234], ["Al", 0.4991, 0.5284, 0.4229], ["Ga", 0.7179, 0.7404, 0.4199], ["As", 0.1255, 0.3702, 0.3872], ["As", 0.3914, 0.127, 0.3793], ["As", 0.1177, 0.8868, 0.3757], ["As", 0.374, 0.6235, 0.374], ["As", 0.6281, 0.3862, 0.3806], ["As", 0.8761, 0.1146, 0.3842], ["As", 0.6137, 0.8794, 0.3757], ["As", 0.8674, 0.6251, 0.3827], ["Al", 0.999, 0.246, 0.3411], ["Ga", 0.2538, 0.0026, 0.3377], ["Al", 0.997, 0.7511, 0.3387], ["Ga", 0.2422, 0.4919, 0.3386], ["Al", 0.5088, 0.2569, 0.3377], ["Ga", 0.75, 0.9997, 0.3384], ["Al", 0.4988, 0.7516, 0.335], ["Ga", 0.7536, 0.5014, 0.3372], ["As", 0.1246, 0.125, 0.2951], ["As", 0.3754, 0.375, 0.2951], ["As", 0.1246, 0.625, 0.2951], ["As", 0.3754, 0.875, 0.2951], ["As", 0.6246, 0.125, 0.2951], ["As", 0.8754, 0.375, 0.2951], ["As", 0.6246, 0.625, 0.2951], ["As", 0.8754, 0.875, 0.2951], ["Al", 0.0, 0.0, 0.253], ["Ga", 0.25, 0.25, 0.253], ["Al", 0.0, 0.5, 0.253], ["Ga", 0.25, 0.75, 0.253], ["Al", 0.5, 0.0, 0.253], ["Ga", 0.75, 0.25, 0.253], ["Al", 0.5, 0.5, 0.253], ["Ga", 0.75, 0.75, 0.253], ["As", 0.1246, 0.375, 0.2108], ["As", 0.3754, 0.125, 0.2108], ["As", 0.1246, 0.875, 0.2108], ["As", 0.3754, 0.625, 0.2108], ["As", 0.6246, 0.375, 0.2108], ["As", 0.8754, 0.125, 0.2108], ["As", 0.6246, 0.875, 0.2108], ["As", 0.8754, 0.625, 0.2108], ["Al", 0.0, 0.25, 0.1686], ["Ga", 0.25, 0.0, 0.1686], ["Al", 0.0, 0.75, 0.1686], ["Ga", 0.25, 0.5, 0.1686], ["Al", 0.5, 0.25, 0.1686], ["Ga", 0.75, 0.0, 0.1686], ["Al", 0.5, 0.75, 0.1686], ["Ga", 0.75, 0.5, 0.1686], ["As", 0.1246, 0.125, 0.1265], ["As", 0.3754, 0.375, 0.1265], ["As", 0.1246, 0.625, 0.1265], ["As", 0.3754, 0.875, 0.1265], ["As", 0.6246, 0.125, 0.1265], ["As", 0.8754, 0.375, 0.1265], ["As", 0.6246, 0.625, 0.1265], ["As", 0.8754, 0.875, 0.1265], ["Al", 0.006, 0.9942, 0.0842], ["Ga", 0.2527, 0.2458, 0.0806], ["Al", 0.0078, 0.5078, 0.08], ["Ga", 0.2492, 0.7417, 0.0833], ["Al", 0.4962, 0.0068, 0.079], ["Ga", 0.7515, 0.246, 0.0881], ["Al", 0.4987, 0.5002, 0.0862], ["Ga", 0.7496, 0.7531, 0.0866], ["As", 0.1471, 0.386, 0.039], ["As", 0.3589, 0.1209, 0.0309], ["As", 0.1165, 0.862, 0.0397], ["As", 0.3682, 0.6046, 0.0429], ["As", 0.6109, 0.3543, 0.0507], ["As", 0.8752, 0.1246, 0.0468], ["As", 0.63, 0.871, 0.0425], ["As", 0.8793, 0.6502, 0.0421], ["Al", 0.992, 0.2677, 0.0071], ["Ga", 0.2643, 0.9505, 0.9956], ["Al", 0.9756, 0.7833, 0.9882], ["Ga", 0.2728, 0.4693, 0.9811], ["Al", 0.3985, 0.2209, 0.9624], ["Ga", 0.7636, 0.9957, 0.0027], ["Al", 0.4832, 0.7485, 0.0079], ["Ga", 0.7674, 0.4773, 0.0264], ["N", 0.8353, 0.3469, 0.6941], ["N", 0.8182, 0.2886, 0.4722], ["N", 0.9462, 0.5938, 0.567], ["N", 0.9792, 0.839, 0.4603], ["N", 0.9922, 0.9902, 0.743], ["N", 0.7546, 0.497, 0.8431], ["N", 0.4876, 0.3259, 0.5265], ["N", 0.043, 0.6826, 0.9525], ["Si", 0.8384, 0.881, 0.6287], ["N", 0.6452, 0.2842, 0.8111], ["N", 0.4616, 0.9199, 0.4662], ["N", 0.9904, 0.2367, 0.6473], ["N", 0.6412, 0.1754, 0.8909], ["Si", 0.8073, 0.9738, 0.9221], ["Si", 0.2176, 0.1537, 0.5902], ["N", 0.5553, 0.4404, 0.9199], ["Si", 0.1264, 0.3085, 0.6501], ["N", 0.463, 0.3902, 0.6734], ["N", 0.0376, 0.0784, 0.8311], ["N", 0.855, 0.8166, 0.5328], ["N", 0.6943, 0.647, 0.91], ["N", 0.7766, 0.8912, 0.7557], ["N", 0.4174, 0.4, 0.4444], ["Si", 0.862, 0.3253, 0.6451], ["Si", 0.6344, 0.3504, 0.9503], ["N", 0.8996, 0.4977, 0.9181], ["N", 0.444, 0.9268, 0.6326], ["N", 0.3196, 0.7016, 0.8346], ["N", 0.1532, 0.8731, 0.8006], ["Si", 0.5941, 0.1182, 0.9363], ["N", 0.6843, 0.8401, 0.6287], ["Si", 0.5594, 0.1873, 0.5251], ["Si", 0.0075, 0.9418, 0.6929], ["N", 0.1057, 0.6355, 0.4341], ["Si", 0.5227, 0.465, 0.6332], ["Si", 0.4213, 0.779, 0.9387], ["Si", 0.3343, 0.3623, 0.6474], ["Si", 0.5883, 0.9525, 0.6443], ["Si", 0.2391, 0.9156, 0.5533], ["Si", 0.0076, 0.4774, 0.5971], ["N", 0.9104, 0.928, 0.9623], ["N", 0.9127, 0.8536, 0.8203], ["Si", 0.0341, 0.0243, 0.9578], ["Si", 0.3288, 0.8773, 0.4869], ["N", 0.1449, 0.5712, 0.8971], ["N", 0.2491, 0.2401, 0.6299], ["N", 0.0368, 0.1563, 0.9741], ["Si", 0.7087, 0.6237, 0.7335], ["N", 0.3474, 0.8186, 0.5351], ["Si", 0.7088, 0.3251, 0.5749], ["N", 0.0347, 0.4772, 0.7272], ["N", 0.8668, 0.0904, 0.8959], ["Si", 0.7892, 0.4438, 0.494], ["Si", 0.7796, 0.3626, 0.8194], ["Si", 0.529, 0.6536, 0.6931], ["N", 0.1409, 0.8649, 0.7091], ["Si", 0.6398, 0.7764, 0.8873], ["N", 0.2883, 0.0207, 0.5879], ["N", 0.3886, 0.4447, 0.6058], ["N", 0.763, 0.253, 0.6166], ["N", 0.87, 0.4559, 0.6186], ["N", 0.6141, 0.2612, 0.7159], ["Si", 0.9852, 0.7588, 0.557], ["N", 0.4842, 0.5722, 0.5316], ["N", 0.6345, 0.4411, 0.4737], ["Si", 0.7224, 0.1199, 0.5971], ["Si", 0.7581, 0.2805, 0.7299], ["Si", 0.4725, 0.003, 0.7974], ["N", 0.6981, 0.4831, 0.9719], ["N", 0.5071, 0.8511, 0.9025], ["Si", 0.0909, 0.8636, 0.6171], ["N", 0.9524, 0.7956, 0.6101], ["N", 0.4452, 0.315, 0.8573], ["N", 0.0506, 0.866, 0.8792], ["N", 0.6464, 0.7439, 0.7091], ["Si", 0.8568, 0.8867, 0.4859], ["N", 0.5051, 0.6678, 0.9592], ["N", 0.9832, 0.7426, 0.7564], ["N", 0.5817, 0.5972, 0.6484], ["N", 0.2225, 0.797, 0.6352], ["N", 0.587, 0.7087, 0.8444], ["Si", 0.7855, 0.2206, 0.8945], ["Si", 0.6047, 0.5703, 0.9412], ["N", 0.7726, 0.304, 0.9351], ["N", 0.8997, 0.3949, 0.0], ["N", 0.2423, 0.0009, 0.5089], ["Si", 0.4553, 0.6234, 0.8409], ["N", 0.059, 0.4095, 0.5525], ["N", 0.5568, 0.1892, 0.472], ["N", 0.4432, 0.3507, 0.7643], ["N", 0.9368, 0.4884, 0.4812], ["Si", 0.4255, 0.9732, 0.8844], ["N", 0.5879, 0.0665, 0.6109], ["Si", 0.8504, 0.7793, 0.781], ["Si", 0.1536, 0.0933, 0.4733], ["Si", 0.9082, 0.1769, 0.4847], ["N", 0.5588, 0.6698, 0.4524], ["N", 0.0555, 0.9925, 0.6456], ["N", 0.8837, 0.0361, 0.4782], ["N", 0.4823, 0.0536, 0.8442], ["Si", 0.2913, 0.8483, 0.8207], ["N", 0.0941, 0.4568, 0.637], ["Si", 0.5778, 0.8208, 0.4755], ["N", 0.1315, 0.6405, 0.6955], ["N", 0.693, 0.018, 0.952], ["N", 0.8165, 0.3738, 0.7676], ["Si", 0.0113, 0.5372, 0.5223], ["Si", 0.5048, 0.3672, 0.8086], ["Si", 0.9084, 0.1248, 0.8455], ["N", 0.4715, 0.7262, 0.598], ["N", 0.055, 0.2021, 0.4968], ["N", 0.2301, 0.8043, 0.4609], ["N", 0.3941, 0.8901, 0.7883], ["N", 0.589, 0.7831, 0.5256], ["Si", 0.5981, 0.5787, 0.4935], ["N", 0.6314, 0.9885, 0.6918], ["Si", 0.0964, 0.2628, 0.5421], ["N", 0.5993, 0.4154, 0.5922], ["N", 0.8054, 0.0764, 0.8105], ["N", 0.1058, 0.8657, 0.5663], ["Si", 0.1845, 0.6331, 0.9457], ["Si", 0.6616, 0.5979, 0.8183], ["N", 0.068, 0.6789, 0.517], ["N", 0.3896, 0.8542, 0.9806], ["Si", 0.9975, 0.6295, 0.7242], ["Si", 0.4622, 0.7217, 0.5479], ["Si", 0.6848, 0.1486, 0.7932], ["Si", 0.7293, 0.872, 0.7079], ["Si", 0.9073, 0.8101, 0.8684], ["Si", 0.0817, 0.8642, 0.7561], ["Si", 0.3247, 0.1364, 0.519], ["N", 0.2873, 0.9257, 0.8692], ["N", 0.7422, 0.6051, 0.5037], ["N", 0.7171, 0.6537, 0.5808], ["N", 0.8564, 0.2721, 0.8521], ["Si", 0.0488, 0.935, 0.8317], ["N", 0.246, 0.2313, 0.5466], ["N", 0.7871, 0.4164, 0.5453], ["Si", 0.1314, 0.4919, 0.6873], ["Si", 0.5161, 0.3854, 0.7229], ["N", 0.2265, 0.376, 0.6855], ["Si", 0.0916, 0.7408, 0.471], ["Si", 0.2662, 0.6347, 0.8771], ["N", 0.7227, 0.8489, 0.4636], ["Si", 0.4464, 0.0273, 0.5918], ["N", 0.3847, 0.7205, 0.6813], ["N", 0.2731, 0.7419, 0.9186], ["N", 0.7676, 0.132, 0.7418], ["Si", 0.7332, 0.7238, 0.5343], ["Si", 0.9809, 0.1036, 0.6193], ["N", 0.3379, 0.3596, 0.9414], ["Si", 0.622, 0.1088, 0.7224], ["N", 0.8423, 0.032, 0.6097], ["Si", 0.4741, 0.4401, 0.561], ["Si", 0.8039, 0.5673, 0.8853], ["Si", 0.2225, 0.7552, 0.685], ["N", 0.4443, 0.1002, 0.9167], ["Si", 0.6189, 0.7048, 0.6145], ["Si", 0.0033, 0.6048, 0.9097], ["N", 0.8633, 0.8894, 0.6801], ["Si", 0.8413, 0.4213, 0.9558], ["N", 0.4557, 0.0908, 0.5431], ["N", 0.1635, 0.9573, 0.9466], ["N", 0.8475, 0.586, 0.7161], ["N", 0.0671, 0.1529, 0.5798], ["Si", 0.3779, 0.7901, 0.6336], ["Si", 0.5187, 0.3414, 0.4758], ["Si", 0.8055, 0.5324, 0.5792], ["N", 0.3858, 0.5464, 0.8798], ["N", 0.915, 0.6647, 0.8739], ["N", 0.2994, 0.1632, 0.4674], ["N", 0.5607, 0.2322, 0.9675], ["N", 0.5677, 0.077, 0.7696], ["Si", 0.8903, 0.4447, 0.728], ["N", 0.5815, 0.5358, 0.7248], ["N", 0.6861, 0.189, 0.5516], ["Si", 0.5049, 0.1821, 0.8707], ["N", 0.5315, 0.5193, 0.8138], ["Si", 0.8553, 0.0188, 0.7648], ["Si", 0.42, 0.4113, 0.8997], ["N", 0.7728, 0.8609, 0.8898], ["N", 0.7462, 0.6634, 0.7823], ["Si", 0.1835, 0.8791, 0.9041]]}, "definitions": "The barrier for holes is the channel's valence edge less the insulator's, and that for electrons is the insulator's conduction edge less the channel's. By our own rule, the glass's valence edge passes over one filled level for every 20 anions, which in oxides usually puts it 0.2 to 0.7 eV under the highest, and with nitrogen can put it further. Its conduction edge passes over up to as many empty levels that are spread over fewer than ten atoms.", "notes_on_the_results": {"why_null": "Most of this design's stacks have no gap, so charge can cross their interfaces and pin the line-up. The mean barriers are left null, as are those of each stack with no gap."}, "run_times": ["r²SCAN and HSE06 on the channel's crystal in our DFT code (8 atoms): 41 s on 16 vCPUs (AMD EPYC).", "melt, quench and vibrations of the glass with PET-MAD, 6 runs (133 atoms): 1,193 to 2,616 s each on 4 vCPUs (AMD EPYC, Intel Xeon).", "r²SCAN relaxation of the glass in our DFT code, 4 runs (133 atoms): 79 to 290 s each on 16 vCPUs (AMD EPYC, Intel Xeon).", "levels of the glass in our DFT code, once with HSE06 and twice with dielectric-dependent PBE0, 4 runs (133 atoms): 159 to 554 s each on 16 vCPUs (AMD EPYC).", "r²SCAN relaxation of the glass in our DFT code, with no result, 2 runs: 426 to 489 s each on 16 vCPUs (AMD EPYC, Intel Xeon).", "melt and quench of the insulator on the channel with PET-MAD, 10 runs (271 atoms): 537 to 2,436 s each on 16 vCPUs (AMD EPYC, Intel Xeon).", "r²SCAN relaxation of the stack in our DFT code, 10 runs (271 atoms): 208 to 810 s each on 16 vCPUs (Intel Xeon)."]}